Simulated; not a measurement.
{"formula": "Ni6Pd2N", "space_group": "Fm-3m", "property": "relaxed structure and formation energy", "method": {"name": "r²SCAN", "program": "dft", "known_error": "On magnetic metals in our tests, it missed measured formation enthalpies by 0.08 eV per atom and volumes by 2% on average. Its competing phases and elements may have used any of our builds. Put on one zero, their energies agreed within 0.13 meV per atom in nine of ten, but about one magnetic run in fifty ended in another state."}, "notes": ["A learned potential took the relaxation's first steps, and DFT finished it. No distortion of lower symmetry was looked for, except any that an order of spins or orbitals brings, so the crystal may be unstable against one.", "The hull is built from a list of measured and predicted phases of these elements, in the same method. Most of those were relaxed by a learned potential and then loosely by DFT, which in a few left the potential's cell as it was.", "In our tests the cohesive energies of 22 transition metals missed by 0.4 eV per atom on average, and a compound carries its elements' errors in proportion.", "The states at the Fermi level are averaged over about 0.1 eV.", "Our list of phases has no other structure of this formula, so none was compared.", "r²SCAN can give a metal moments that are too large, or that the real one lacks, and can choose the wrong order."], "structure": {"cell": {"a": 7.365}, "sites": [["Ni", "24e", 0.2573, 0, 0], ["Pd", "8c", 0.25, 0.25, 0.25], ["N", "4a", 0, 0, 0]], "relaxed_in": "r²SCAN", "before_relaxation": {"source": "a calculated one from the Alexandria database", "space_group": "Fm-3m", "cell": {"a": 7.418}, "sites": [["Ni", "24e", 0.2547, 0, 0], ["Pd", "8c", 0.25, 0.25, 0.25], ["N", "4a", 0, 0, 0]]}}, "values": {"formation_energy_eV_per_atom": 0.053, "energy_above_hull_meV_per_atom": 61, "cohesive_energy_eV_per_atom": 4.49, "band_gap_eV": 0.0, "states_at_fermi_level_per_eV_per_atom": 1.21, "unenhanced_sommerfeld_coefficient_mJ_per_K2_per_mol_of_atoms": 2.85, "density_g_per_cm3": 9.63, "volume_Å3_per_atom": 11.1, "magnetic_order": "ferromagnetic", "kind_of_order_is_decided_in_this_method": true, "net_moment_μB_per_formula_unit": 4.52, "dimensions_of_bonding": 3, "is_polar": false, "nearest_neighbours_Å": {"Ni–N": 1.9, "Ni–Pd": 2.6}, "neighbours": {"Ni": "1 N at 1.90 Å, 8 Ni (4 at 2.53 and 4 at 2.68 Å) and 4 Pd at 2.60 Å", "Pd": "12 Ni at 2.60 Å [cuboctahedron]", "N": "6 Ni at 1.90 Å [NNi₆ octahedron]"}, "shortest_distances_of_other_pairs_Å": {"Pd–Pd": 3.68}, "lowest_mixture_of_other_formulas": [{"formula": "Ni", "share_of_atoms": 0.593}, {"formula": "NiPd3", "space_group": "P4/mmm", "share_of_atoms": 0.296, "formation_energy_eV_per_atom": -0.023, "structure_is_by_analogy": true}, {"formula": "N2", "space_group": "Pa-3", "share_of_atoms": 0.111, "formation_energy_eV_per_atom": -0.016, "structure_is_from": "the Materials Project"}], "energy_above_that_mixture_meV_per_atom": 61}, "notes_on_the_results": {"notes": ["The formation energy is relative to ferromagnetic fcc Ni, fcc Pd (ferromagnetic in r²SCAN, unlike the real metal; the moments lower that metal by about 10 meV per Pd atom) and N₂ molecules."]}, "run_times": {"relaxation_and_ground_state": ["The learned potential PET-OMat, first guess at the structure, which DFT may not use (9 atoms): 7 s on 4 vCPUs (Intel Xeon).", "r²SCAN single point, 10 runs (9 atoms): from 5 s (432 k-points, light settings) to 40 s (432 k-points, spin-polarised, light settings) on 4 vCPUs (AMD EPYC), summing to 2.5 min.", "r²SCAN single point, 8 runs (18 atoms, spin-polarised): from 6 s to 26 s (both of those: 256 k-points, light settings) on 16 vCPUs (AMD EPYC), summing to 1.9 min.", "r²SCAN relaxation, 2 runs (9 atoms, 7×7×7 k-mesh): 9 s (5 steps) and 22 s (spin-polarised, 8 steps) on 4 vCPUs (AMD EPYC).", "r²SCAN relaxation, 3 runs (spin-polarised): from 16 s (9 atoms, 7×7×7 k-mesh, 6 steps) to 18 s (18 atoms, 196 k-points, 6 steps) on 16 vCPUs (AMD EPYC), summing to 51 s.", "r²SCAN relaxation, 3 runs (spin-polarised): from 85 s (18 atoms, 245 k-points, 5 steps) to 3.9 min (9 atoms, 1,024 k-points, 4 steps) on 16 vCPUs (AMD EPYC), summing to 8.7 min.", "r²SCAN single point (18 atoms, 512 k-points, spin-polarised): 56 s on 16 vCPUs (AMD EPYC).", "r²SCAN single point with band energies (9 atoms, 1,024 k-points, bands at 96 k-points, spin-polarised): 10 s on 16 vCPUs (AMD EPYC).", "Together these used 3.6 vCPU-hours."]}}